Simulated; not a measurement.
{"formula": "PdAu2", "space_group": "R-3m", "property": "plasma frequency and Fermi velocity", "method": {"name": "r²SCAN", "program": "The DFT code and BoltzTraP2 26.3.1", "known_error": "In our tests on 28 metals, its plasma frequencies missed the measured ones by 13% in the median and were mostly too high, most of all in the magnets Fe and FeSn, at 1.7 and 2.6 times the measured."}, "notes": ["BoltzTraP2 interpolated the bands from 564 irreducible k-points. The sums over the Fermi surface are at 300 K, without spin–orbit coupling. The plasma frequency is Drude's, unscreened. All electrons are taken to have one mean free path λ, which isn't calculated. Correlations that make electrons heavier are left out."], "structure": {"cell": {"a": 2.87, "c": 42.017}, "sites": [["Pd", "3a", 0, 0, 0], ["Pd", "3b", 0, 0, 0.5], ["Au", "6c", 0, 0, 0.1124], ["Au", "6c", 0, 0, 0.2788]], "relaxed_in": "r²SCAN", "starting_structure": "a calculated one from the Alexandria database"}, "values": {"plasma_frequency_eV": 6.47, "rms_fermi_velocity_1e5_m_per_s": 7.99, "resistivity_times_mean_free_path_1e-16_ohm_m2": 10.2, "lowest_plasma_frequency_eV": 6.27, "highest_plasma_frequency_eV": 6.57, "resistivity_times_mean_free_path_along_best_axis_1e-16_ohm_m2": 9.36, "resistivity_times_mean_free_path_along_worst_axis_1e-16_ohm_m2": 12.5}, "ground_state": {"method": "r²SCAN", "program": "dft", "energy_above_hull_meV_per_atom": 48, "magnetic_order": "none"}, "notes_on_the_results": {"notes": ["The plasma frequency is 6.57 eV in the ab plane and 6.27 along c, with a root mean square of 6.47. On their own k-mesh, these sums have 0.42 states per eV and atom at the Fermi level.", "The resistivity times λ is 9.36 × 10⁻¹⁶ Ω m² in the ab plane and 12.5 along c, with a harmonic mean of 10.2.", "The remaining notes are on the crystal's structure and ground state.", "Another structure of this formula, one from Alexandria in space group C2/m, lies 42 meV per atom below the crystal."]}, "run_times": {"this_property": ["r²SCAN single point with band energies, 4 runs (6 atoms, 484 k-points): from 19 s (bands at 111 k-points) to 32 s (bands at 320 k-points) on 4 vCPUs (Intel Xeon), summing to 1.8 min.", "r²SCAN single point with band energies (6 atoms, 484 k-points, bands at 564 k-points): 8 s on 16 vCPUs (AMD EPYC).", "BoltzTraP2, band interpolation and Boltzmann transport, 3 runs (6 atoms, 8 bands): from 14 s (240 irreducible k-points) to 19 s (111 irreducible k-points) on 4 vCPUs (Intel Xeon), summing to 50 s.", "Together these used 13 vCPU-minutes."]}}